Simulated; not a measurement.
{"formula": "PtAuF6", "space_group": "C2/c", "property": "a calculation that gave no result", "of": {"calculation": "magnetocrystalline anisotropy", "settings": {"functional": "r2SCAN", "self-consistent": false}}, "method": {"name": "magnetocrystalline anisotropy, for the crystal as relaxed in r²SCAN", "program": "dft"}, "notes": ["The remaining notes are on the crystal's structure and ground state.", "r²SCAN can choose the wrong magnetic order, or give one to a crystal that really has none."], "caution": "The crystal's structure or ground state is in some doubt; see the notes after the results.", "structure": {"cell": {"a": 9.274, "b": 6.351, "c": 8.252, "beta": 96.72}, "sites": [["Pt", "4c", 0.25, 0.25, 0], ["Au", "4e", 0, 0.0134, 0.25], ["F", "8f", 0.0794, 0.305, 0.1082], ["F", "8f", 0.1473, 0.3067, 0.7867], ["F", "8f", 0.1635, 0.0279, 0.4555]], "relaxed_in": "r²SCAN", "starting_structure": "a calculated one from the Alexandria database"}, "ground_state": {"method": "r²SCAN", "program": "dft", "energy_above_hull_meV_per_atom": 75, "magnetic_order": "ferromagnetic", "kind_of_order_is_decided_in_this_method": false}, "notes_on_the_results": {"notes": ["The anisotropy is not settled, since second variation couldn't be solved, and self-consistent runs alone aren't made for an order of so low a symmetry. The finest k-mesh has 75 points, with a smearing of 0.05 eV.", "The remaining notes are on the crystal's structure and ground state.", "Started from a learned potential's guess instead, DFT relaxes the crystal into another form, with space group Cccm and 14.77 Å³ per atom, which is 25 meV per atom lower.", "The crystal lies 75 meV per atom above another structure of this formula, one built by analogy with a form of CuPtF₆, in space group P-1.", "The magnetic order is undecided, since the lowest states are too close to rank with confidence.", "The gap depends on the order: in r²SCAN and on the same k-points, another state, with opposed spins and no net moment, has a gap that is 0.08 eV wider.", "Without a U, the gap in r²SCAN of a compound with moments on an open d shell can be several times too narrow."]}, "run_times": {"this_calculation": ["r²SCAN single point with force-theorem magnetic anisotropy, stopped by an error (16 atoms, 75 k-points, spin-polarised): 37 s on 16 vCPUs (Intel Xeon).", "r²SCAN single point (16 atoms, 75 k-points, spin-polarised): 20 s on 16 vCPUs (Intel Xeon).", "pymatgen, Ewald sums of magnetic dipoles: 1 s on 4 vCPUs (AMD EPYC).", "Together these used 15 vCPU-minutes."]}}